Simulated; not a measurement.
{"formula": "Sr4CaMn2O6S2", "space_group": "P-4m2", "property": "orbital make-up of the electronic states", "method": {"name": "r²SCAN, with Löwdin's projections of the states", "program": "our DFT code", "known_error": "In our tests on 61 crystals, our DFT code and VASP agreed within 0.05 eV on a centre and 1 point on a share nine times in ten, but another choice of orbitals often changes a share by 10 to 60% of itself, and typically moves a centre by 0.1 eV, or by 0.3 for an early metal's d and 0.7 for a metal's p."}, "notes": ["Our DFT code projects the states on free atoms' orbitals, made orthogonal by Löwdin's method, and our own script averages over energy, so counts and shares are approximate.", "A shell's centre is the mean energy of the middle 80% of its filled states, over all its element's atoms, and its marks are the means around their 10% and 90% points. Its count includes its share of the bonds, so a formally empty shell has one too.", "What a shell has below the lowest energy that is counted, as in the 2s bands of N, O and F, is left out, so its count can be short.", "Energies are from the Fermi level, and states are counted down to −12 eV. A shell may have gaps between its marks, so its centre is a mean and needn't be a level. Weight in a distant band can pull a mark far out, and the centre too.", "Densities of states are of both spins, and are converged to about 5%, except beside narrow peaks and in dips. Those at the Fermi level are averaged over about 0.1 eV, so beside a steep edge they take in its tail.", "The rest of the states lies in shells that aren't named, such as most elements' outer s, or in no orbital, as between the atoms. Most metals' empty p shells aren't projected on, so their neighbours' counts and shares take in part of that weight.", "The empty d shells of Sr and Ca are projected on for the shares, and not for the counts.", "The d shells of Sr and Ca are wide enough to take in part of the neighbours' states, so their weight at the Fermi level can be too high.", "The remaining notes are on the crystal's structure and ground state.", "Without a U, r²SCAN can turn an insulating oxide or halide with moments into a metal.", "r²SCAN can give a metal moments that are too large, or that the real one lacks, and can choose the wrong order."], "caution": "The crystal's structure or ground state is in some doubt; see the notes after the results.", "values": {"filled_shells": {"Mn 3d": {"electrons_per_atom": 5.0, "centre_eV": -3.46, "lower_mark_eV": -5.8, "upper_mark_eV": -0.9}, "O 2p": {"electrons_per_atom": 5.2, "centre_eV": -3.58, "lower_mark_eV": -5.7, "upper_mark_eV": -1.8}, "S 3p": {"electrons_per_atom": 5.4, "centre_eV": -2.65, "lower_mark_eV": -3.5, "upper_mark_eV": -1.8}}, "states_at_the_fermi_level_per_eV_per_atom": 0.12, "mean_states_per_eV_per_atom_in_ranges_from_the_fermi_level": {"−1.5 to 0 eV": 0.16, "−0.3 to 0 eV": 0.28, "0 to 0.3 eV": 0.057, "0 to 1.5 eV": 0.059}, "shares_at_the_fermi_level_percent": {"Mn 3d": 48, "O 2p": 45, "Sr 4d": 2, "S 3p": 1, "the rest": 5}, "states_at_the_fermi_level_per_eV_per_atom_of_its_element": {"Sr 4d": 0.007, "Ca 3d": 0.005, "Mn 3d": 0.44, "O 2p": 0.14, "S 3p": 0.01}}, "structure": {"cell": {"a": 3.86, "c": 16.893}, "sites": [["Sr", "2g", 0, 0.5, 0.2041], ["Sr", "2g", 0, 0.5, 0.4199], ["Ca", "1a", 0, 0, 0], ["Mn", "2g", 0, 0.5, 0.6821], ["O", "2e", 0, 0, 0.3015], ["O", "2f", 0.5, 0.5, 0.3017], ["O", "2g", 0, 0.5, 0.5652], ["S", "2g", 0, 0.5, 0.8882]], "relaxed_in": "r²SCAN", "starting_structure": "a calculated one from the Materials Project"}, "ground_state": {"method": "r²SCAN", "program": "our DFT code", "energy_above_hull_meV_per_atom": 93, "magnetic_order": "ferromagnetic", "kind_of_order_is_decided_in_this_method": false}, "notes_on_the_results": {"notes": ["Within 1.5 eV of the Fermi level the density of states, per eV and atom and averaged over about 0.1 eV, is highest (0.88) at the lower end of that range. Unaveraged, it is under 0.002, as in a gap or a very light band, from about −1.16 to −0.71 eV.", "The remaining notes are on the crystal's structure and ground state.", "The magnetic order is undecided, since the lowest states are too close to rank with confidence.", "The ground state's Fermi level lies about 0.8 eV above a gap of about 0.4 eV, with 2 electrons between them for every 15 atoms."]}, "run_times": {"this_property": ["Our DFT code, r²SCAN single point with density of states, 2 runs (15 atoms, 243 k-points, 1,156-point k-mesh for the density of states, spin-polarised): 70 to 78 s each on 16 vCPUs (AMD EPYC).", "Of these, the runs added for the analysis of the shells (methods run: r²SCAN) used 19 vCPU-minutes.", "Of these, the runs added for the analysis of the Fermi level (methods run: r²SCAN) used 21 vCPU-minutes.", "A calculation may also rest on runs that weren't added for it."]}}